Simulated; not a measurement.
{"formula": "C4H6EuN3O7", "space_group": "P3_221", "property": "lattice thermal conductivity", "of": {"temperature_K": 300}, "method": {"name": "the phonons' Boltzmann equation with three-phonon, four-phonon and isotope scattering but none by spins, and wave-like tunnelling between branches, on forces from r²SCAN+rVV10", "program": "The DFT code, phono3py 4.13 and FourPhonon 1.3, with our own scripts for the force constants", "known_error": "In our tests near 300 K, some in PBEsol, crystals that were too anharmonic for this method or had imaginary modes came out at 0.3 to 4 times the measured value."}, "notes": ["An element's sites are numbered in the order in which the structure lists them.", "Wavevectors q are in the reciprocal axes of the conventional cell.", "The remaining notes are on the crystal's structure and ground state.", "r²SCAN puts Eu's filled 4f levels too high, which narrows the gap of a compound of divalent Eu or closes it, and its volume can be 5% too small. It also binds trivalent Eu too weakly, by about 0.6 eV for each Eu atom beyond its usual error, in our test against measurement.", "Beside the open 4f shell of trivalent Ce, Eu or Yb, the gap in r²SCAN+rVV10 usually opens at the 4f levels, and was 4 to 8 times too narrow in our tests on five oxides.", "r²SCAN+rVV10 can choose the wrong magnetic order, or give one to a crystal that really has none."], "caution": "Some of these results are doubtful; see the notes after them.", "structure": {"cell": {"a": 8.711, "c": 9.732}, "sites": [["Eu", "3a", 0.2253, 0, "2/3"], ["C", "6c", 0.0412, 0.7121, 0.3972], ["C", "6c", 0.098, 0.6219, 0.4952], ["O", "3b", 0.7553, 0, "1/6"], ["O", "6c", 0.0621, 0.465, 0.4768], ["O", "6c", 0.1823, 0.7122, 0.5992], ["O", "6c", 0.3387, 0.5209, 0.6656], ["N", "3a", 0.9263, 0, "2/3"], ["N", "6c", 0.0647, 0.8716, 0.433], ["H", "6c", 0.073, 0.721, 0.8909], ["H", "6c", 0.2893, 0.5986, 0.6489], ["H", "6c", 0.1322, 0.5368, 0.0181]], "relaxed_in": "r²SCAN+rVV10", "starting_structure": "a measured one from the Crystallography Open Database"}, "values": {"conductivity_W_per_m_K": null}, "ground_state": {"method": "r²SCAN+rVV10", "program": "dft", "energy_above_hull_meV_per_atom": 148, "magnetic_order": "ferrimagnetic", "kind_of_order_is_decided_in_this_method": false}, "notes_on_the_results": {"notes": ["Those differ slightly, which adds to the error of any difference between the runs, and can by itself fail a check.", "The conductivity isn't settled, since at 300 K the calculated widths of its phonons are on average 86.0% of their frequencies, counting none as over 100%, and we trust this perturbation theory only up to 8%. Without four-phonon scattering, whose calculated rates are unsure once they are so high, the mean width would be 8.6%. The fitted force constants give no imaginary phonon.", "The solution itself came to 1.67 W/(m K), as a mean over directions. That and the figures below may be far off, and count as no values. In our tests, crystals that were too anharmonic mostly came out at 0.4 to 0.9 times their measured conductivities, but CuI at 4 times. The force constants were fitted to the forces in 48 randomly displaced supercells, with Born charges found by perturbation theory with PBEsol+U, on the crystal as relaxed in that, with a U of 8.8 eV on Eu.", "By direction, the solution came to 2.12 W/(m K) in the plane of a and b, and 0.75 along c.", "The forces are those of the ferrimagnetic state that was calculated, at 0 K. Its spins then have less symmetry than the crystal, so the fit averages the force constants over their domains, and misses the harmonic forces by 1.1%. Heat that the spins carry is left out, and so is their scattering of phonons. That scattering would lower the lattice's part, above all where the spins are disordered. In our test at 300 K, MnF₂, MnO and MnTe, and NiO and Fe₂O₃ with a U, came out at 0.7 to 1.4 times their measured conductivities, but Cr₂O₃ at 3.4 times.", "The heat capacity is 2.07 MJ/(m³ K). In displacements as large as classical thermal motion's, the cubic forces are 14% of the harmonic ones. The strongest bonds set that figure, which says little of a loosely held atom. Over all the modes, most of which carry little heat, the phonons' widths are on average 86.0% of their frequencies, and would be 8.6% without four-phonon scattering. Four-phonon collisions make 94% of the scattering of those that carry the heat.", "Half of the heat is carried by phonons below 52 cm⁻¹, and nine tenths below 161, in a spectrum that reaches 3799 and whose widest gap runs from 1688 to 3084. Half is carried by free paths of over 0.12 nm, in modes that hold 0.78% of the heat capacity. Half is carried by phonons that are faster than 2.0 km/s, and half by those that live longer than 0.07 ps. These medians follow whichever modes still carry the heat, so more scattering can raise them. Those figures are of the mean over directions. In the worst one, half of the heat is carried by modes that hold 0.60% of the heat capacity, and the carriers' velocities have a median component that way of 1.5 km/s, and their lifetimes a median of 0.07 ps. In the best, those are 0.28%, 1.7 km/s and 0.07 ps.", "By frequency, in steps of 100 cm⁻¹ from zero, the shares of the heat are 82, 10, 1, 0, 1, 0, 0 and 1%, with 5% above 800. By branch, counted from the lowest at each wavevector, the first 6 carry 17, 28, 2, 5, 3 and 9%, and the other 183 together 36%.", "These are the 8 modes with the largest shares of the heat on this mesh of 75 wavevectors, each with its number of equivalent wavevectors, its frequency, speed and lifetime, and their joint share: branch 2 at q = (0, 1/5, 1/3), ×6, 38 cm⁻¹, 2.5 km/s, 0.10 ps, 10.7%; branch 2 at q = (1/5, 0, 0), ×6, 29 cm⁻¹, 3.3 km/s, 0.07 ps, 10.6%; branch 1 at q = (1/5, 0, 0), ×6, 25 cm⁻¹, 2.6 km/s, 0.08 ps, 7.3%; branch 6 at q = (1/5, 0, 0), ×6, 53 cm⁻¹, 2.8 km/s, 0.08 ps, 6.8%; branch 1 at q = (1/5, 0, 1/3), ×6, 34 cm⁻¹, 2.0 km/s, 0.07 ps, 4.7%; branch 2 at q = (0, 0, 1/3), ×2, 38 cm⁻¹, 2.9 km/s, 0.07 ps, 4.4%; branch 4 at q = (2/5, 0, 0), ×6, 53 cm⁻¹, 2.5 km/s, 0.05 ps, 3.4%; branch 1 at q = (0, 0, 1/3), ×2, 32 cm⁻¹, 1.9 km/s, 0.12 ps, 3.1%. The modes nearest Γ also stand for the longer waves that the mesh misses, so their shares, and those of the lowest frequencies, depend on the mesh. The four-phonon rates are sampled at random, so the lifetime and share of a mode that is scattered mostly that way can be far off.", "It would be 17% higher without four-phonon scattering, the same with one isotope of each element, and the same by relaxation times. Tunnelling between modes gives 100% of it, or 1.7 W/(m K), which is left out of the shares of the heat above. In grains of 100 nm, whose walls scatter every phonon, it is 1.67 W/(m K), or 100% as much. That includes 1.7 W/(m K) of tunnelling, which was calculated again with the walls' scattering added to the modes' widths. Of the heat in those grains, tunnelling aside, half is carried below 52 cm⁻¹ and nine tenths below 161, and the lowest three branches carry 47%. With tunnelling, the conductivity within such a grain is 2.12 W/(m K) along a, 2.12 along b and 0.75 along c. Tunnelling isn't calculated again for the mean values without four-phonon scattering and with one isotope of each element, but is held at 1.7 W/(m K).", "By the fitted force constants, the lowest optical mode at Γ is 43 cm⁻¹, with 85% of its kinetic energy on O (82% on O4); and the lowest mode of the waves that double the cell, at M, is 30 cm⁻¹, with 52% of its kinetic energy on O (48% on O4), 20% on N (12% on N2), 11% on Eu and 10% on C. Under 40 cm⁻¹ the fit can be off by tens of cm⁻¹, and can hide a weak instability. A mode can be low because its atoms are heavy, so these shares needn't show which atom is held most loosely.", "At 300 K its phonons are strongly damped. Heat then also shifts their frequencies, which is left out, and can change the value by a third or more. The widths and the four-phonon share may be too high, and the conductivity too low, since the crystal has stiff bonds, with phonons up to 3799 cm⁻¹, and where such bonds swing, as in a molecular ion, this method can overstate four-phonon scattering. Hydrogen's zero-point motion is large, and its effect on the force constants is left out. In our test, r²SCAN gave LiH 1.5 times its measured conductivity, and NaH 3 times a pressed pellet's.", "Its harmonic spectrum, by frozen waves, leaves it unsettled whether any mode is imaginary. The lowest came out at 815i cm⁻¹ at M.", "The remaining notes are on the crystal's structure and ground state.", "The crystal's relaxation moved far from the starting structure.", "Its Eu has a moment of about 6 μB, which marks it as trivalent, or nearly so. The real trivalent ion has no moment in its ground state, since its orbital moment, which is left out here, cancels its spin. r²SCAN+rVV10 also puts its one empty majority-spin 4f level at or just above the Fermi level, which closes any real gap or makes it far too narrow.", "The magnetic order is undecided, since the lowest states are too close to rank with confidence.", "Relaxing the crystal in its magnetic order failed or led to another order, so its structure is not its own minimum."]}, "run_times": {"this_property": ["Drawing of randomly displaced supercells: 9 s on 4 vCPUs (AMD EPYC).", "r²SCAN+rVV10 single point, 52 runs (spin-polarised): from 52 s (189 atoms, 4 k-points) to 8.1 min (315 atoms, 2×2×2 k-mesh) on 16 vCPUs, summing to 2.5 h.", "PBEsol+U single point (63 atoms, 18 k-points, spin-polarised): 13 min on 16 vCPUs (Intel Xeon).", "PBEsol+U search for the lowest filling of the orbitals, 2 runs (63 atoms, spin-polarised, light settings): 6.3 min (8 k-points) and 12 min (9 k-points) on 16 vCPUs (Intel Xeon).", "PBEsol+U single point, 3 runs (63 atoms, spin-polarised): from 51 s to 2.1 min (both of those: 3×3×3 k-mesh) on 16 vCPUs, summing to 4.0 min.", "PBEsol+U relaxation, 4 runs (63 atoms, spin-polarised): from 3.9 min (3×3×3 k-mesh, 5 steps) to 8.8 min (3×3×3 k-mesh, 2 steps) on 16 vCPUs, summing to 24 min.", "PBEsol+U single point with band energies, 2 runs (63 atoms, 80 k-points, spin-polarised): 93 s (bands at 34 k-points) and 2.4 min (bands at 107 k-points) on 16 vCPUs (AMD EPYC).", "PBEsol+U DFPT permittivity and Born charges with their ground state (63 atoms, 3×3×3 k-mesh, 4×4×4 k-mesh for the field's response in a reduced basis, spin-polarised): 18 min on 32 vCPUs (Intel Xeon).", "phono3py and FourPhonon, phonon Boltzmann transport with three-phonon scattering and randomly sampled four-phonon processes, after a fit of force constants to given forces (63 atoms, 75 three-phonon q-points): 24 min on 16 vCPUs (AMD EPYC).", "Together these used 73 vCPU-hours."]}}